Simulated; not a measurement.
{"formula": "KZnSbS3", "space_group": "P2_1/m", "property": "orbital make-up of the electronic states", "method": {"name": "r²SCAN+rVV10, with Löwdin's projections of the states", "program": "our DFT code", "known_error": "In our tests on 61 crystals, our DFT code and VASP agreed within 0.05 eV on a centre and 1 point on a share nine times in ten, but another choice of orbitals often changes a share by 10 to 60% of itself, and typically moves a centre by 0.1 eV, or by 0.3 for an early metal's d and 0.7 for a metal's p."}, "notes": ["Our DFT code projects the states on free atoms' orbitals, made orthogonal by Löwdin's method, and our own script averages over energy, so counts and shares are approximate.", "A shell's centre is the mean energy of the middle 80% of its filled states, over all its element's atoms, and its marks are the means around their 10% and 90% points. Its count includes its share of the bonds, so a formally empty shell has one too.", "In our tests against measurement (in arXiv:1505.05245 and arXiv:2007.11150), r²SCAN put the d states of Zn and Cd 1.6 to 3.2 eV too high.", "Energies are from the valence-band top, and states are counted down to −17 eV. A shell may have gaps between its marks, so its centre is a mean and needn't be a level. Weight in a distant band can pull a mark far out, and the centre too.", "The shares of the highest filled and the lowest empty state are means over any states that are degenerate with them. Those within 0.3 eV can differ, since a flatter band nearby can outweigh that state.", "The rest of the states lies in shells that aren't named, such as most elements' outer s, or in no orbital, as between the atoms. Most metals' empty p shells aren't projected on, so their neighbours' counts and shares take in part of that weight.", "These states are calculated without spin–orbit coupling, which would split Sb 5p.", "The remaining notes are on the crystal's structure and ground state.", "The gap in r²SCAN+rVV10 is typically 20 to 30% too narrow, by our tests."], "structure": {"cell": {"a": 8.931, "b": 3.913, "c": 9.2, "beta": 99.25}, "sites": [["K", "2e", 0.1538, 0.25, 0.2063], ["Zn", "2e", 0.0967, 0.25, 0.5938], ["Sb", "2e", 0.6388, 0.25, 0.15], ["S", "2e", 0.1534, 0.25, 0.8516], ["S", "2e", 0.5939, 0.25, 0.8811], ["S", "2e", 0.8258, 0.25, 0.5145]], "relaxed_in": "r²SCAN+rVV10", "starting_structure": "a calculated one from the Alexandria database"}, "values": {"filled_shells": {"K 3p": {"electrons_per_atom": 6.0, "centre_eV": -13.18, "lower_mark_eV": -13.4, "upper_mark_eV": -12.8}, "Zn 3d": {"electrons_per_atom": 10.0, "centre_eV": -6.03, "lower_mark_eV": -6.3, "upper_mark_eV": -5.3}, "Sb 5s": {"electrons_per_atom": 1.9, "centre_eV": -7.76, "lower_mark_eV": -13.1, "upper_mark_eV": -0.6}, "Sb 5p": {"electrons_per_atom": 2.3, "centre_eV": null, "lower_mark_eV": null, "upper_mark_eV": -1.5}, "S 3p": {"electrons_per_atom": 4.9, "centre_eV": -2.16, "lower_mark_eV": -5.0, "upper_mark_eV": -0.5}}, "shares_within_0.3_eV_of_the_valence_band_top_percent": {"S 3p": 76, "Sb 5s": 12, "Sb 5p": 6, "Zn 3d": 2, "the rest": 4}, "shares_within_0.3_eV_of_the_conduction_band_bottom_percent": {"Sb 5p": 55, "S 3p": 19, "Sb 5s": 3, "the rest": 22}, "shares_of_the_highest_filled_state_percent": {"S 3p": 79, "Sb 5s": 12, "Sb 5p": 4, "Zn 3d": 2, "the rest": 3}, "shares_of_the_lowest_empty_state_percent": {"Sb 5p": 54, "S 3p": 16, "Sb 5s": 3, "the rest": 27}}, "ground_state": {"method": "r²SCAN+rVV10", "program": "our DFT code", "energy_above_hull_meV_per_atom": 57, "magnetic_order": "none"}, "notes_on_the_results": {"notes": ["Part of Sb 5p lies far down, among the s bands, which pull its lower mark down to −12.1 eV, and can pull its centre too, which comes out at −4.27 eV, so neither is given as a value.", "The highest energy at which K 3p holds most of the states is −12.92 eV, with no empty range between that and the next filled states."]}, "run_times": {"this_property": ["Our DFT code, r²SCAN+rVV10 single point with density of states (12 atoms, 63 k-points, 588-point k-mesh for the density of states): 22 s on 16 vCPUs (Intel Xeon)."]}}